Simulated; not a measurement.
{"formula": "Gd3Ir", "space_group": "Pnma", "property": "Mössbauer parameters", "of": {"nucleus": "193Ir"}, "method": {"name": "r²SCAN", "program": "dft", "known_error": "These runs use the DFT code's usual PAW data, as the ground state did."}, "notes": ["The hyperfine field rests on the calculated magnetic order, leaves out its orbital and dipolar parts, which can be as large, and isn't given as a value. It has hardly been tested at this nucleus, and may be several times off.", "Spin–orbit coupling is left out, which can move the gradients at and beside Gd and Ir. In our tests it moved some heavy elements' by next to nothing, and Bi's in Bi₂Se₃ by over half.", "The gradients are those of the magnetic state, whose order, uneven filling of the orbitals or slight distortion can give a site a gradient or an asymmetry that the structure's symmetry forbids.", "The remaining notes are on the crystal's structure and ground state.", "r²SCAN can choose the wrong magnetic order in a metal."], "structure": {"cell": {"a": 7.152, "b": 9.761, "c": 6.417}, "sites": [["Gd", "4c", 0.043, 0.25, 0.1503], ["Gd", "8d", 0.1721, 0.0668, 0.6743], ["Ir", "4c", 0.3803, 0.25, 0.9401]], "relaxed_in": "r²SCAN", "starting_structure": "a calculated one from the Open Quantum Materials Database"}, "values": {"sites": {"Ir": {"isomer_shift_mm_per_s": 2.85, "quadrupole_splitting_mm_per_s": 3.86, "Vzz_1e21_V_per_m2": 23.9, "asymmetry": 0.54, "Vzz_axis": "along a", "contact_hyperfine_field_T": null}}}, "ground_state": {"method": "r²SCAN", "program": "dft", "energy_above_hull_meV_per_atom": 5, "magnetic_order": "ferromagnetic"}, "notes_on_the_results": {"notes": ["The parameters are for atoms at rest. Velocities are for the γ ray of 73 keV. The splitting has the sign of eQVzz, for the ground level's tabulated quadrupole moment Q of +751 mb (Stone, IAEA, INDC(NDS)-0833, 2021).", "At Ir the calculation gives a contact hyperfine field of −85.0 T, counted as positive along the crystal's net spin moment.", "By Löwdin's projections in the DFT code, Ir's d orbitals hold 8.11 electrons, and dxy + dx²−y² − (dxz + dyz)/2 − dz² is +0.02, with z along the axis of Vzz. These counts move charge from anions to cations, so they compare only between sites with like neighbours, and to about 0.03 electron. A positive imbalance makes Vzz more positive, but uneven p orbitals, which aren't counted, often outweigh it.", "The isomer shift is against Ir metal, from the density at the nucleus by a straight line that is fitted to the measured shifts of 7 sites. So few sites make the known error itself unsure, and five of them are complex ions, which we calculated in salts of our own choice."]}, "run_times": {"this_property": ["r²SCAN single point with electric field gradients (16 atoms, 420 k-points, spin-polarised): 5.0 min on 16 vCPUs (Intel Xeon).", "r²SCAN single point with electric field gradients on a coarser k-mesh as a check (16 atoms, 200 k-points, spin-polarised): 95 s on 16 vCPUs (Intel Xeon).", "r²SCAN single point (16 atoms, 200 k-points, spin-polarised): 1.8 min on 16 vCPUs (AMD EPYC).", "Together these used 2.2 vCPU-hours."]}}